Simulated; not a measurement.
{"formula": "LaCo2P2", "space_group": "P4/nmm", "property": "Bader charges", "method": {"name": "r²SCAN, with Bader's analysis of the density", "program": "our DFT code", "known_error": "In our tests on over 100 crystals, our DFT code's and VASP's mean charges of an element differed by 0.01 e in the median, and by about 0.3 e at most, in perchlorates, where our DFT code's match a calculation with all the electrons."}, "notes": ["Sites are numbered by element in the order of the structure's list, and are given only where an element's atoms differ by 0.05 e or more.", "A Bader charge is not an oxidation state: in a salt it's usually smaller, and in an alloy it also counts how the atoms share the space.", "Our own script averages the atoms' charges, and gives any maximum of the density on a bond between two like atoms of a non-metal or metalloid to those atoms.", "Electrons between the atoms, as in an electride, count as an atom's unless the density has a maximum there.", "The remaining notes are on the crystal's structure and ground state.", "r²SCAN puts the magnetic metals Cr, Fe and Co too low in energy beside many of their compounds, so one that has been made can seem unstable, most of all where that element is among its competing phases.", "r²SCAN can give a metal moments that are too large, or that the real one lacks, and can choose the wrong order."], "caution": "The crystal's structure or ground state is in some doubt; see the notes after the results.", "values": {"mean_charges_e": {"La": 1.53, "Co": 0.0, "P": -0.77}, "charges_of_unlike_sites_e": {"Co1": 0.08, "Co2": -0.07, "P1": -0.59, "P2": -0.95}, "mean_basin_volumes_Å3": {"La": 18.7, "Co": 11.9, "P": 16.4}}, "structure": {"origin_choice": 2, "cell": {"a": 4.042, "c": 9.222}, "sites": [["La", "2c", 0.25, 0.25, 0.2551], ["Co", "2a", 0.75, 0.25, 0], ["Co", "2c", 0.25, 0.25, 0.608], ["P", "2b", 0.75, 0.25, 0.5], ["P", "2c", 0.25, 0.25, 0.8742]], "relaxed_in": "r²SCAN", "starting_structure": "a calculated one from the Alexandria database"}, "ground_state": {"method": "r²SCAN", "program": "our DFT code", "energy_above_hull_meV_per_atom": 72, "magnetic_order": "ferromagnetic", "kind_of_order_is_decided_in_this_method": false}, "notes_on_the_results": {"notes": ["The remaining notes are on the crystal's structure and ground state.", "The crystal lies 72 meV per atom above another structure of this formula, one from the Materials Project in space group I4/mmm.", "The magnetic order is undecided, since the lowest states are too close to rank with confidence."]}, "run_times": {"this_property": ["Our DFT code, r²SCAN single point with Bader charges (10 atoms, 576 k-points, spin-polarised): 1.7 min on 4 vCPUs (AMD EPYC)."]}}